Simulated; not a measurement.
{"formula": "La2Ti4O11", "space_group": "C2/c", "property": "surface energy and band edges", "of": {"face": "(1 0 0)", "termination": "O, with La at 0.24 Å beneath it as cut"}, "method": {"name": "r²SCAN on a slab, with HSE06 for the band edges that are marked so", "program": "dft", "known_error": "In our tests on ten faces, ionisation energies were on average 0.4 eV off in HSE06 and 0.8 in r²SCAN, and up to 1.1 and 1.7 too low (MgO), and seven faces' affinities 0.3 and 0.4 eV off on average, and up to 0.9 and 1.2; the surface energy is untested."}, "notes": ["The band edges are the crystal's own, and leave out the face's states in the gap.", "The cut breaks 18.3 La–O (2.43 to 2.77 Å) bonds per nm², for the two new faces together.", "The slab is bare and stoichiometric. A learned potential (PET-OMat) chose its cut and starting positions, from which r²SCAN relaxed it, with its middle held. A reconstruction may have been missed.", "The remaining notes are on the crystal's structure and ground state.", "In a wide-gap oxide of Ti, V, Nb, Ta, Mo or W, the gap in r²SCAN is typically 0 to 15% below the measured edge of absorption, by our tests."], "values": {"surface_energy_J_per_m2": 0.98, "ionisation_energy_eV": 6.61, "electron_affinity_eV": 2.97, "ionisation_energy_hse06_eV": 7.35, "electron_affinity_hse06_eV": 2.47, "gap_at_face_eV": 3.39, "filled_surface_states_above_valence_top_eV": 0.25, "tensile_surface_stress_averaged_over_directions_N_per_m": -0.3, "outer_atoms_move_out_from_slab_middle_A": {"O": 0.09}}, "structure": {"cell": {"a": 13.886, "b": 5.088, "c": 12.91, "beta": 109.36}, "sites": [["La", "8f", 0.1979, 0.0058, 0.0965], ["Ti", "8f", 0.0299, 0.4535, 0.9029], ["Ti", "8f", 0.1071, 0.0488, 0.3114], ["O", "4e", 0, 0.3391, 0.25], ["O", "8f", 0.0428, 0.1478, 0.6696], ["O", "8f", 0.0673, 0.3546, 0.0556], ["O", "8f", 0.1352, 0.2721, 0.438], ["O", "8f", 0.155, 0.2368, 0.9042], ["O", "8f", 0.2161, 0.1476, 0.2808]], "relaxed_in": "r²SCAN", "starting_structure": "a guess, made by putting other elements into another crystal's structure, and relaxing or resizing it with learned potentials", "slab": {"atoms": 102, "thickness_A": 19.7, "surface_cell": {"a": 5.09, "b": 12.91, "gamma": 90.0}}}, "ground_state": {"method": "r²SCAN", "program": "dft", "energy_above_hull_meV_per_atom": 0, "magnetic_order": "none"}, "run_times": {"this_property": ["The learned potential PET-OMat, first guess at the structure, which DFT may not use (34 atoms): 12 s on 4 vCPUs (AMD EPYC).", "The learned potential PET-OMat, screening and relaxations of candidate slabs, 4 runs: from 67 s (at most 128 atoms, 1 face) to 12 min (at most 128 atoms, 12 faces) on 16 vCPUs (AMD EPYC), summing to 22 min.", "r²SCAN relaxation in a fixed cell, 6 runs (cell with vacuum): from 23 s (34 atoms, 12 k-points, 8 steps) to 97 s (102 atoms, 8 k-points, 8 steps) on 16 vCPUs (AMD EPYC), summing to 5.7 min.", "r²SCAN single point, 8 runs: from 9 s (34 atoms, 12 k-points, cell with vacuum) to 53 s (102 atoms, 8 k-points, cell with vacuum) on 16 vCPUs (AMD EPYC), summing to 3.7 min.", "r²SCAN single point, 4 runs: from 24 s (34 atoms, 6 k-points, cell with vacuum) to 37 s (68 atoms, 3 k-points, cell with vacuum) on 4 vCPUs (AMD EPYC), summing to 1.9 min.", "r²SCAN single point with band energies, 3 runs (cell with vacuum): from 54 s (68 atoms, 12 k-points, bands at 29 k-points) to 99 s (102 atoms, 8 k-points, bands at 18 k-points) on 16 vCPUs (AMD EPYC), summing to 4.0 min.", "r²SCAN single point with band energies, 2 runs (34 atoms, bands at 1 k-point): 17 s (16 k-points) and 20 s (25 k-points) on 4 vCPUs (AMD EPYC).", "HSE06 single point with band energies (34 atoms, 16 k-points, bands at 4 k-points): 49 s on 16 vCPUs (AMD EPYC).", "HSE06 single point, 3 runs (cell with vacuum): from 32 s (34 atoms, 6 k-points) to 68 s (68 atoms, 3 k-points) on 16 vCPUs (AMD EPYC), summing to 2.7 min.", "Together these used 10 vCPU-hours.", "These runs were for 3 cuts of its faces together."]}}